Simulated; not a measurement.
{"formula": "SrCuPuS3", "space_group": "Cmcm", "property": "refractive index and optical absorption", "method": {"name": "r²SCAN by independent particles, moved to HSE06's gap, without excitons, local fields, phonons or spin–orbit coupling", "program": "dft", "known_error": "We have no test on magnets, and in our tests on 54 other crystals with direct gaps over 1.2 eV, it missed the refractive index measured below the gap by 3% on average."}, "notes": ["Spin–orbit coupling, which is left out, splits a partly filled f shell, and may change the gap and this spectrum markedly.", "The onsets share the error of HSE06's gap. We have no test on such magnets, and in our tests on four magnetic dioxides of actinides HSE06 missed the measured gap by 0.3 eV on average.", "Coordinates of k are in the reciprocal axes of the conventional cell.", "The remaining notes are on the crystal's structure and ground state.", "A partly filled 5f shell has several states in r²SCAN, and a calculation can end in one that is up to 0.1 eV per atom above the lowest, with another gap and another ranking of the magnetic orders.", "r²SCAN puts the filled 5f levels of plutonium too high and the empty ones too low, so the real gap may be much wider than r²SCAN's.", "r²SCAN can choose the wrong magnetic order, or give one to a crystal that really has none."], "caution": "Some of these results are doubtful; see the notes after them.", "values": {"refractive_index_at_long_wavelengths": 2.59, "electronic_permittivity": 6.73, "refractive_index_at_589_nm": 2.52, "refractive_index_at_589_nm_by_polarisation": {"along a": 2.13, "along b": 2.52, "along c": 2.87}, "birefringence_at_long_wavelengths": 0.246, "birefringence_at_589_nm": 0.746, "abbe_number": null, "onset_of_direct_absorption_at_1_per_μm_eV": 1.55, "onset_above_band_gap_eV": 0.29, "onset_of_direct_absorption_at_10_per_μm_eV": 1.88, "direct_absorption_at_589_nm_per_μm": 7.0, "efficiency_of_an_ideal_solar_cell_0.5_μm_thick_by_direct_absorption_percent": 24.9}, "structure": {"cell": {"a": 3.984, "b": 12.991, "c": 10.497}, "sites": [["Sr", "4c", 0, 0.251, 0.25], ["Cu", "4c", 0, 0.5277, 0.25], ["Pu", "4a", 0, 0, 0], ["S", "4c", 0, 0.9239, 0.25], ["S", "8f", 0, 0.3628, 0.5759]], "relaxed_in": "r²SCAN", "starting_structure": "a calculated one from the Alexandria database"}, "ground_state": {"method": "r²SCAN", "program": "dft", "energy_above_hull_meV_per_atom": 0, "magnetic_order": "ferromagnetic", "kind_of_order_is_decided_in_this_method": false}, "notes_on_the_results": {"notes": ["Every transition is moved up by 0.73 eV, which makes the least direct gap 1.42 eV, as in HSE06. The band gap in HSE06 is 1.26 eV, and without phonons nothing is absorbed between the two.", "The transition across r²SCAN's least direct gap, at the zone-boundary point k = (0, 1, 0), is weak: its Kane energy 2|p|²/m is 0.12 eV, as a mean over polarisations (0.00 along a, 0.00 along b and 0.35 along c). The first transition at that point whose mean Kane energy is 1 eV or more lies 1.94 eV higher.", "The polarisations' onsets lie close together: their spread, from where one reaches 1 per μm to where all do, is 0.08 eV.", "Up to 8 eV, the mean ε₂, smoothed by 0.1 eV, has peaks of 3.2 at 1.9 eV and 7.4 at 5.2 eV.", "Light of 589 nm lies above the direct gap, so the index there is the real part of a complex one, which we haven't tested and which can change fast with the wavelength. The mean index doesn't rise from 656 nm to 486, where it is 2.98 and 2.49, so it has no Abbe number.", "Sunlight (AM1.5G) offers 37.1 mA/cm² above the band gap of 1.26 eV, of which a film 500 nm thick on a mirror, with no reflection at its front, absorbs 28.3 by direct transitions. With only the radiative loss of a perfect absorber with that gap, a film's efficiency would be 24.9%. That is as uncertain as the absorption near the edge.", "The shift exceeds the gap that it corrects, so the strength of the absorption near the edge is uncertain. Where that absorption is strong, the index is uncertain too, even at long wavelengths. In a magnet one shift for all transitions is crude, and those within an ion's own shell, which colour many such crystals, are missing. With Pu, spin–orbit coupling could lower the edge by anything from almost nothing to about 1.2 eV, and no value from this spectrum is corrected for that. If p, d or f levels of Pu form a band edge, spin–orbit coupling mixes them, which can brighten a weak or forbidden transition, though not one that parity forbids. r²SCAN misplaces the f levels of Pu, so the transitions from or to them are unreliable.", "The remaining notes are on the crystal's structure and ground state.", "The ground state's moments on plutonium are the spins alone, without the orbital moments that spin–orbit coupling brings. The real moments on plutonium, and their order, may be quite different, or they may vanish.", "The magnetic order is undecided, since the lowest states are too close to rank with confidence.", "The gap depends on the order: in r²SCAN and on the same k-points, another state, with opposed spins and no net moment, has a gap that is 0.05 eV wider."]}, "run_times": {"this_property": ["HSE06 single point with band energies, 2 runs (12 atoms, 24 k-points, bands at 6 k-points, spin-polarised): 6.9 to 7.8 min each on 16 vCPUs.", "PBEsol+U single point, 2 runs (12 atoms, 12 k-points, spin-polarised): 12 to 42 s each on 4 vCPUs (Intel Xeon).", "PBEsol+U search for the lowest filling of the orbitals (12 atoms, 12 k-points, spin-polarised, light settings): 2.5 min on 4 vCPUs (Intel Xeon).", "r²SCAN single point with independent-particle optics, 2 runs (12 atoms, 180 k-points, spin-polarised): 51 s (1 k-point for the optics, 52 empty bands) and 8.5 min (85 empty bands, k·p interpolation between the k-points) on 16 vCPUs.", "Together these used 6.7 vCPU-hours."]}}